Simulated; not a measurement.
{"material": "amorphous Hf₅₈Y₂₀Nb₁₆Zr₆ oxide", "nominal_atomic_percent": {"Hf": 19.46, "Nb": 5.37, "O": 66.44, "Y": 6.71, "Zr": 2.01}, "how_its_cells_were_made": "The learned potential PET-MAD-S 1.6 cooled 6 melts of about 99 atoms (starting temperature 3800 to 4500 K) at 84 to 99 K/ps, with its pressure corrected to DFT's, to 45% of their starting temperature, and then to 300 K in a few ps. VASP, in r²SCAN+rVV10 without spin, then relaxed each glass's atoms and volume at 0 K. Springs kept the hot anions from pairing. So fast a quench leaves more disorder than a real glass has, and the composition may really crystallise or unmix.", "cells": 6, "density": {"method": "The volume that VASP's r²SCAN+rVV10 gave after the learned potential's quench.", "known_error": "It was 4% from the measured density (root mean square) in 45 oxide glasses and dense films.", "g_per_cm3": 7.72}, "thermal_conductivity": {"method": "Calculated by the harmonic theory of Allen and Feldman, in r²SCAN+rVV10 without spin, by our plane-wave PAW DFT code. That relaxed each cell's atoms again at its volume, to 0.003 eV/Å, and found its force constants by perturbation theory, at 500 eV and Γ. They were interpolated to 4×4×4 wavevectors, with the long-ranged forces of the Born charges. A mode's diffusivity sums its couplings to the others by the heat flux, and we gave that sum's delta function a Gaussian's standard deviation of 1.1 to 1.2 meV, which is four spacings of the lower half of the modes. The modes have Bose–Einstein statistics, and the structure is frozen at every temperature. Anharmonicity, the long free paths of sound waves, any electrons' heat and a film's interfaces are left out.", "known_error": "It usually reads low, and it failed its check on films. For about 55 bulk oxide glasses at room temperature, it gave a median 0.8 of the measured value, and 0.65 to 1.1 for eight in ten. About a quarter of those were measured as diffusivities, which we multiplied by our own heat capacities. For 19 oxide and nitride films the median was 0.8 too, but that range was 0.5 to 1.6, and it predicted the changes between one laboratory's films no better than assuming none. In–Zn and In–Ga–Zn oxides read 0.45 to 0.75, and no oxide of Hf or Zr could be checked. Other temperatures are nearly unchecked, and the cold values can be much lower still, as Si₃N₄'s was at 100 K.", "numerical_tests": "In tests on three to fourteen oxide cells each, other k-points, a higher cutoff or HSE06 moved the value at 300 K by under 2%. Twice the atoms moved Al₂O₃'s by 2%, and SiO₂'s by −1 ± 8%. VASP's force constants, with our own sum, agreed within 3% in two cells.", "cautions": ["Some of these results are doubtful; see the notes after them."], "at_300_k_w_per_m_k": 0.866, "its_standard_error_over_the_cells": 0.02, "by_cell_at_300_k_w_per_m_k": {"1": 0.833, "2": 0.893, "3": 0.871, "4": 0.845, "5": 0.929, "6": 0.821}, "thermal_diffusivity_at_300_k_mm2_per_s": 0.344, "by_temperature_w_per_m_k": {"100 K": 0.421, "150 K": 0.587, "200 K": 0.711, "250 K": 0.801, "300 K": 0.866, "400 K": 0.945, "500 K": 0.99, "600 K": 1.02}, "notes_on_the_results": {"cautions": ["In cell 2, some interpolated modes away from Γ are imaginary, and are left out."]}}, "minimum_thermal_conductivity": {"method": "Cahill and Pohl's formula, for comparison, with the speeds of sound from Voigt's averages of VASP's r²SCAN+rVV10 elastic constants. For those a learned potential proposed how the ions follow a strain.", "known_error": "For about 75 oxides and nitrides, the value at 300 K was a median 1.0 times the measured one, and 0.7 to 1.6 for eight in ten. Such cells' Young's moduli average about a fifth under the measured ones, so the speeds are probably a tenth low.", "longitudinal_and_transverse_speeds_km_per_s": [4.86, 2.56], "at_300_k_w_per_m_k": 0.93, "at_high_temperature_w_per_m_k": 1.0}, "thermodynamics": {"method": "Our harmonic sums over the same r²SCAN+rVV10 modes of our DFT code, at constant volume.", "known_error": "They weren't checked against measurements. They leave out anharmonicity, expansion, the glass transition and the configurational entropy.", "heat_capacity_j_per_g_k": {"100 K": 0.135, "150 K": 0.204, "200 K": 0.257, "250 K": 0.297, "300 K": 0.326, "400 K": 0.363, "500 K": 0.384, "600 K": 0.396}, "vibrational_entropy_at_300_k_j_per_k_and_mole_of_atoms": 20.1, "zero_point_energy_mev_per_atom": 67.3}, "vibrations": {"method": "Our sums over the same harmonic r²SCAN+rVV10 modes and Allen–Feldman diffusivities of our DFT code, with the cells pooled. A participation ratio is 1 where all atoms share a mode's energy equally.", "known_error": "They weren't checked against measurements. In four cells of various glasses, VASP's wavenumbers agreed within about 5 cm⁻¹ (root mean square). So small a cell describes the lowest band poorly, and overstates a localised mode's participation ratio.", "columns": ["per cent of the modes", "their mean diffusivity in mm²/s", "per cent of the conductivity at 300 K", "their mean participation ratio at Γ", "per cent of the infrared intensity at Γ, by the Born charges of every cell"], "by_wavenumber_per_cm": {"0 to 50": [1.7, 0.847, 5.4, 0.16, 0.2], "50 to 100": [7.6, 0.49, 14.1, 0.24, 0.9], "100 to 150": [9.8, 0.398, 14.5, 0.27, 1.8], "150 to 200": [9.1, 0.363, 11.9, 0.34, 4.4], "200 to 250": [8.4, 0.293, 8.6, 0.38, 7.2], "250 to 300": [7.9, 0.278, 7.3, 0.39, 10.2], "300 to 350": [7.1, 0.296, 6.6, 0.38, 16.1], "350 to 400": [7.1, 0.317, 6.6, 0.36, 12.7], "400 to 450": [6.8, 0.319, 5.9, 0.35, 10.2], "450 to 500": [7.3, 0.294, 5.4, 0.32, 10.4], "500 to 550": [6.3, 0.286, 4.2, 0.3, 6.6], "550 to 600": [5.5, 0.28, 3.2, 0.28, 6.6], "600 to 650": [4.5, 0.296, 2.5, 0.27, 5.0], "650 to 700": [3.3, 0.283, 1.6, 0.27, 2.4], "700 to 750": [3.1, 0.258, 1.2, 0.23, 2.0], "750 to 800": [2.3, 0.204, 0.7, 0.17, 1.5], "800 to 850": [1.5, 0.093, 0.2, 0.08, 1.2], "850 to 900": [0.6, 0.027, 0.0, 0.04, 0.5], "900 to 950": [0.1, 0.055, 0.0, 0.02, 0.3]}}, "dielectric_response": {"method": "Perturbation theory in r²SCAN+rVV10 by our DFT code, on a shifted 2×2×2 mesh, with the ions' part from the harmonic modes at Γ. One soft mode can dominate that part in a cell, so these are medians over every cell.", "known_error": "These weren't themselves checked against measurements. In 356 oxide cells both constants were a median 2% above those of a method in VASP, whose static constant erred by about 25% against measured oxides. That one was 1.6 to 1.8 times too high for five of nine films with much La or Zr, and only 0.4 to 0.6 of the four highest measured constants, those of Nb₂O₅, SrTa₂O₆, LaLuO₃ and a bismuth borate.", "electronic_dielectric_constant": 4.45, "static_dielectric_constant": 22.2, "mean_born_charges_e": {"Hf": 5.02, "Nb": 5.71, "O": -2.48, "Y": 4.01, "Zr": 5.05}}, "run_times": ["r²SCAN+rVV10 relaxation, perturbation theory with a field and Allen–Feldman sums in our DFT code, 6 runs (98 to 101 atoms): 684 to 917 s each on 16 vCPUs (AMD EPYC)."]}